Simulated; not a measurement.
{"formula": "AlF3", "space_group": "R-3c", "property": "point defect", "of": {"defect": "interstitial Cu"}, "method": {"name": "r²SCAN supercell at one k-point, searched from several starting structures in PBEsol, corrected for its size, and set against HSE06's band edges, with the energies of the states that are stable or nearly so from a larger supercell of 152 atoms", "program": "VASP 6.6.1, with our DFT code for the band edges and the permittivity, and pydefect 0.10.1 for the correction", "known_error": "This sort of defect wasn't checked systematically, but donors' levels deeper than 0.1 eV were 0.4 eV from measured ones on average, and anion vacancies' 0.6 eV; formation energies were 0.5 eV off for Schottky and Frenkel pairs, nearly all in halides, and a like calculation of neutral oxygen vacancies was 0.8 eV off; those tests had no larger supercell."}, "notes": ["Charges from +3 to −1 were calculated, in a supercell of 64 atoms whose images lie 9.8 Å apart. There, at one mean-value k-point, away from Γ, VASP relaxed 14 defect structures with PBEsol, and then, with r²SCAN, the best at each charge that the defect held. A relaxation stops, often at its first step in the second functional, once it is predicted to gain under 4 meV more in the first or 8 meV in the second, and that gain is counted. One that runs out of steps may have up to 50 meV left. The size correction (after Kumagai and Oba) uses a static permittivity of 4.7 to 4.9 by axis.", "Where Cu has a partly filled d or f shell, its levels are less sure, since r²SCAN misplaces such a shell.", "The remaining notes are on the crystal's structure and ground state.", "The gap of a halide in r²SCAN is typically 25 to 35% too narrow, by our tests."], "values": {"host_band_gap_eV": 10.51, "stable_charges": [2, 1, 0, -1], "transition_levels": [{"charges": "+2/+1", "above_valence_band_eV": 2.83, "below_conduction_band_eV": 7.68}, {"charges": "+1/0", "above_valence_band_eV": 8.91, "below_conduction_band_eV": 1.6}, {"charges": "0/-1", "above_valence_band_eV": 9.23, "below_conduction_band_eV": 1.28}], "formation_energy_with_fermi_level_at_valence_band_top_eV": {"+3": -5.41, "+2": -5.78, "+1": -2.95, "0": 5.97, "-1": 15.2}, "formation_energy_with_fermi_level_in_mid_gap_eV": 2.31, "growth_for_these_energies": {"favours_the_defect": "most", "chemical_potentials_from_elements_at_0_K_eV": {"Cu": 0.0}, "in_equilibrium_with": ["elemental Cu"]}, "unpaired_electrons": {"+2": 1, "+1": 0, "0": 1, "-1": 0}, "capture_of_a_carrier": {"charge_before": 2, "captures": "electron", "zero_phonon_line_eV": 7.68, "relaxation_energy_eV": 1.91, "mean_phonon_energy_meV": 60, "huang_rhys_factor": 31.7, "classical_barrier_to_nonradiative_capture_eV": 4.34, "emission_peak_if_radiative_eV": 5.76, "emission_width_at_300_K_eV": 0.88}}, "structure": {"cell": {"a": 4.884, "c": 12.482}, "sites": [["Al", "6b", 0, 0, 0], ["F", "18e", 0.4136, 0, 0.25]], "relaxed_in": "r²SCAN", "starting_structure": "a measured one from the Crystallography Open Database"}, "ground_state": {"method": "r²SCAN", "program": "our DFT code", "energy_above_hull_meV_per_atom": 0, "magnetic_order": "none"}, "notes_on_the_results": {"notes": ["Aligned by the mean electrostatic potential, HSE06's valence-band top lies 1.17 eV below r²SCAN's, and its conduction-band bottom 0.26 eV above r²SCAN's, whose gap is 9.08 eV with the supercell's settings. Unless it is said below, a deep level stays put while those edges move, so its depth changes by that edge's shift.", "With r²SCAN, VASP also relaxed the states that are stable or nearly so in a larger supercell, of 152 atoms whose images lie 12.5 Å apart, and corrected them likewise. That changed their energies by −0.02 eV at +2, 0.00 eV at +1, −0.08 eV at 0 and −0.13 eV at −1. The results include those changes, while the structures, the relaxation that follows a capture and any other state's energy are the first cell's. Counting from the valence-band top, the first cell alone gave (+2/+1) at 2.82 eV; (+1/0) at 8.99 eV; (0/−1) at 9.28 eV.", "At a charge of +1, it has 4 F at 2.06 to 2.51 Å. At a charge of 0, with one unpaired electron and 57% of the atoms' spin on one Cu, it has 9 F at 2.24 to 2.63 Å. At a charge of +2, with one unpaired electron and 81% of the atoms' spin on one Cu, it has 6 F at 1.94 to 2.16 Å. At a charge of −1, it has 6 F at 2.32 to 2.68 Å and 1 Al at 2.38 Å.", "At a charge of +2 the defect can capture an electron from the conduction-band bottom, which frees 7.68 eV. The atoms then move, by 4.0 amu^½ Å in mass-weighted distance, and give 1.91 eV to phonons, so the emission peaks at 5.76 eV. Of that relaxation, 0.70 eV is the correction for the cell's size, mostly for the ions' polarisation beyond it. The motion and its forces are only those within the cell. By the forces that set off that motion, the phonons' mean energy is 60 meV, and so the Huang–Rhys factor is 32. That makes the band 0.80 eV wide at half its height in the cold, and 0.88 eV at 300 K. The two states' parabolas cross 4.3 eV up, which is the classical barrier to capture without light. Any error in HSE06's gap passes into these energies. Stiff modes rule the phonons' mean energy, so the Huang–Rhys factor is a lower bound. In our tests in GaN, this method's emission peaks were 0.15 to 0.9 eV too low.", "With the Fermi level less than 2.95 eV above the valence-band top its energy is below zero, so it would form until it had pushed the Fermi level back.", "The size correction reaches 4.6 eV in the first supercell, so the energy at a charge of +3 and +2 is less sure. Each charge's spin was chosen in PBEsol, at a k-point that splits degenerate levels, so a higher one may be the true one. Only the nearest neighbours are listed, so longer bonds may be left out. HSE06 often makes so wide a gap too narrow, by a few tenths of an eV or, in the widest, by over 2 eV, so levels may lie further from one edge or both than is given, and one just inside the true gap may be missed. The edges' error also passes into the formation energies of charged states, and of those with a shallow or localised carrier."]}, "run_times": {"this_property": ["Our DFT code, r²SCAN single point (8 atoms, 5×5×5 k-mesh): 4 s on 4 vCPUs (AMD EPYC).", "Our DFT code, HSE06 single point with band energies (8 atoms, 4×4×4 k-mesh, bands at 1 k-point): 8 s on 16 vCPUs (AMD EPYC).", "Our DFT code, r²SCAN single point with band energies (8 atoms, 6×6×6 k-mesh, bands at 4 k-points): 4 s on 4 vCPUs (AMD EPYC).", "Our DFT code, r²SCAN DFPT Γ-point phonons, permittivity and Born charges with their ground state (8 atoms, 5×5×5 k-mesh, 5×5×5 k-mesh for the density and further k-points of its own for the field's response): 8 s on 16 vCPUs (AMD EPYC).", "pydefect, finite-size charge corrections, 21 runs: 2 to 3 s each on 4 vCPUs, summing to 43 s.", "Its runs, timed or not, include those on the perfect crystal, and any on an element, but not those behind its hull of competing phases."]}}